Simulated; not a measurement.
{"formula": "Ba2AlTe3O12", "space_group": "R-3m", "property": "optical response and colour of a metal", "method": {"name": "r²SCAN", "program": "dft", "known_error": "In our tests on 21 metals, its reflectance near 633 nm missed the measured one by 4 percentage points in the median, but by 19 to 28 in copper, TiN and AuAl₂, and in an earlier test by 38 in VN."}, "notes": ["The spectrum is that of independent particles, without local fields or spin–orbit coupling. The free electrons' damping isn't calculated, but taken as 0.1 eV. The transitions between bands are smeared by 0.1 eV, and their lifetimes, which would smooth peaks and dips, are left out.", "A reflectance is a flat surface's at normal incidence, and the colour is that of its mirror reflection in daylight. They and ε are means over polarisations. The film is free-standing and has that mean ε, and the sunlight is AM1.5G. The sphere is far smaller than the wavelength, and a value for a range is a mean over photon energy.", "The lowest plasmon is taken as the first energy at which ε₁ rises through zero with an ε₂ under 2, or under 5 if that zero is sharp. The strongest peak of energy loss can lie far higher."], "caution": "The crystal's structure or ground state is in some doubt; see the notes after the results.", "structure": {"cell": {"a": 7.29, "c": 16.944}, "sites": [["Ba", "6c", 0, 0, 0.349], ["Al", "3a", 0, 0, 0], ["Te", "9d", 0.5, 0, 0.5], ["O", "18h", 0.1275, 0.8725, 0.9413], ["O", "18h", 0.1297, 0.8703, 0.1996]], "relaxed_in": "r²SCAN", "starting_structure": "a calculated one from the Alexandria database"}, "values": {"unscreened_plasma_energy_of_free_electrons_eV": 2.09, "polarisation_of_plasmon_and_onset": "none, as they are those of the mean ε", "lowest_plasmon_eV": 1.11, "interband_onset_eV": 0.67, "width_of_clear_window_above_plasmon_eV": 3.17, "reflectance_percent": {"450 nm": 10, "550 nm": 8, "633 nm": 6, "650 nm": 5}, "permittivity_at_633_nm": {"ε1": 2.7, "ε2": 0.12}, "interband_ε2": {"0.5 eV": 0.12, "0.75 eV": 1.5, "1 eV": 0.86, "1.25 eV": 0.48, "1.5 eV": 0.25, "2 eV": 0.05, "3 eV": 0.09, "5 eV": 2.1}, "colour_CIELAB": {"L*": 33, "a*": -2, "b*": -8, "C*": 8}, "sunlight_absorbed_by_an_opaque_piece_percent": 85, "daylight_through_a_10_nm_film_percent": 98, "width_of_hyperbolic_range_eV": 0.0, "absorption_of_a_small_sphere_in_water_um2_per_um3": {"400 to 700 nm": 0.57, "700 to 1350 nm": 6.1}, "mean_interband_ε2_from_800_to_2500_nm": 0.73}, "ground_state": {"method": "r²SCAN", "program": "dft", "energy_above_hull_meV_per_atom": 111, "magnetic_order": "none"}, "notes_on_the_results": {"notes": ["With the transitions between bands, the lowest plasmon lies at 1.11 eV, where the mean ε₁ rises through zero and ε₂, with the free electrons' part, is 0.91. By axis, the lowest plasmons are: 1.14 eV across c and 1.06 eV along c.", "Up to 8 eV, the mean ε₂ of the transitions between bands has local peaks of 1.6 at 0.8 eV and 2.1 at 5.2 eV. It first reaches 1 at 0.67 eV. It stays under 1 from the plasmon up to 4.28 eV, which is a clear window of 3.17 eV.", "At 633 nm, depending on the polarisation, it reflects 5% across c and 8% along c, a contrast of 3 points.", "Between 0.5 and 5 eV, a small sphere of it in water absorbs with its most prominent peak at 0.75 eV, where its cross-section for each volume is 34 μm² per μm³ and ε is −3.3 + 1.6i for the polarisation that absorbs most. The sphere's plasmon needs ε₁ near −3.5 and a small ε₂.", "From 1.07 eV to 1.14 eV, ε₁ is negative for one polarisation and positive for another. But to count as hyperbolic it has to be larger in size than ε₂ in both, and no such range is 0.05 eV wide. Within that stretch it comes nearest at 1.09 eV, where ε is −0.35 + 1.2i across c and 0.21 + 0.58i along c.", "The remaining notes are on the crystal's structure and ground state.", "The ground state's Fermi level lies about 1.4 eV above a gap of about 1.7 eV, with 1 electron between them for every 18 atoms.", "By the formula's charges, its Te has a partly filled s shell, so in the real crystal those ions may split into two valences and open a gap. In our tests BaBiO₃, SrBiO₃ and BiO₂ were metals with one Bi site, but had gaps in lower forms with two."]}, "run_times": {"this_property": ["r²SCAN single point with independent-particle optics (18 atoms, 6×6×6 k-mesh, 162 bands, k·p interpolation between the k-points): 2.9 min on 4 vCPUs (Intel Xeon)."]}}